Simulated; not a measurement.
{"formula": "Co5Al3", "space_group": "Cmmm", "property": "surface energy and work function", "of": {"face": "(0 0 1)", "terminations": ["Co3Al, with Co2Al2 at 2.01 Å beneath it as cut", "Co2Al2, with Co3Al at 2.01 Å beneath it as cut"]}, "method": {"name": "r²SCAN on a slab", "program": "dft", "known_error": "In our r²SCAN tests on four faces of Fe and Ni, work functions were 0.25 to 1.0 eV too low, and Fe's mean surface energy matched measurement; other magnets' are untested."}, "notes": ["The slab was started in the crystal's magnetic order, and no other was tried at the face.", "The surface stress is rough: in our test on one face of a metal, it went from 0.8 to 1.9 N/m with the mesh and the thickness.", "The moments are sizes, for each element's outermost atoms, however deep those lie. Each is within a sphere whose radius is about 0.4 of its atom's shortest bond, so a change in that bond at the face changes the value by that alone.", "The cut breaks 35.2 Co–Al (2.46 to 2.85 Å), 26.4 Co–Co (2.43 to 2.84 Å) and 8.8 Al–Al (2.83 Å) bonds per nm², for the two new faces together.", "The slab's two sides differ, so its energy and stress are their means, and any pair of numbers is in the order of the terminations.", "The slab is bare and stoichiometric. A learned potential (PET-OMat) chose its cut and starting positions, from which r²SCAN relaxed it, with its middle held. A reconstruction may have been missed, and no other thickness was tried.", "The remaining notes are on the crystal's structure and ground state.", "r²SCAN puts the magnetic metals Cr, Fe and Co too low in energy beside many of their compounds, so one that has been made can seem unstable, most of all where that element is among its competing phases.", "r²SCAN can give a metal moments that are too large, or that the real one lacks, and can choose the wrong order."], "structure": {"cell": {"a": 5.672, "b": 8.022, "c": 4.015}, "sites": [["Co", "2a", 0, 0, 0], ["Co", "4e", 0.25, 0.25, 0], ["Co", "4h", 0.2416, 0, 0.5], ["Al", "2b", 0.5, 0, 0], ["Al", "4j", 0, 0.2516, 0.5]], "relaxed_in": "r²SCAN", "starting_structure": "a calculated one from the Alexandria database", "slab": {"atoms": 24, "thickness_A": 12.0, "surface_cell": {"a": 4.91, "b": 4.91, "gamma": 109.5}}}, "values": {"mean_surface_energy_J_per_m2": 2.33, "work_function_eV": [4.94, 4.75], "mean_tensile_surface_stress_averaged_over_directions_N_per_m": 2.1, "outer_atoms_move_out_from_slab_middle_A": [{"Co": {"least": -0.13, "greatest": 0.02}, "Al": 0.06}, {"Co": -0.06, "Al": 0.03}], "moment_within_spheres_of_topmost_atoms_μB": [{"Co": {"least": 1.54, "greatest": 2.08}}, {"Co": 1.34}], "their_moment_within_spheres_in_the_crystal_μB": [{"Co": {"least": 1.1, "greatest": 2.22}}, {"Co": 1.18}]}, "ground_state": {"method": "r²SCAN", "program": "dft", "energy_above_hull_meV_per_atom": 26, "magnetic_order": "ferromagnetic"}, "run_times": {"this_property": ["The learned potential PET-OMat, first guess at the structure, which DFT may not use (8 atoms): 10 s on 4 vCPUs (AMD EPYC).", "The learned potential PET-OMat, screening and relaxations of candidate slabs, 3 runs (at most 96 atoms): from 23 s (1 face) to 2.4 min (12 faces) on 16 vCPUs, summing to 3.7 min.", "r²SCAN relaxation in a fixed cell, 2 runs (24 atoms, spin-polarised, cell with vacuum, 5 steps): 2.1 min (72 k-points) and 2.5 min (64 k-points) on 16 vCPUs (Intel Xeon).", "r²SCAN single point, 3 runs (spin-polarised): from 18 s (8 atoms, 2,156 k-points) to 1.8 min (24 atoms, 121 k-points, cell with vacuum) on 16 vCPUs, summing to 3.1 min.", "r²SCAN single point, 3 runs (spin-polarised): from 52 s (8 atoms, 2,057 k-points) to 2.9 min (16 atoms, 1,078 k-points) on 4 vCPUs (Intel Xeon 6975P-C), summing to 5.0 min.", "r²SCAN single point, 2 runs (spin-polarised, cell with vacuum): 57 s (24 atoms, 140 k-points) and 2.0 min (48 atoms, 77 k-points) on 16 vCPUs.", "r²SCAN relaxation in a fixed cell (48 atoms, 40 k-points, spin-polarised, cell with vacuum, 5 steps): 6 s on one H100 GPU.", "r²SCAN relaxation in a fixed cell (24 atoms, 63 k-points, spin-polarised, cell with vacuum, 6 steps): 8.7 min on 4 vCPUs (AMD EPYC 7R43).", "Together these used 4.7 vCPU-hours and 6 s of an H100.", "These runs were for 4 cuts of its faces together."]}}